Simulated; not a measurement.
{"step": "Co(iPr-dad)2* → Co(CH3CH(CH3)NCHCNCH(CH3)CH3)(iPr-dad)* + H*", "covered_by": "I*, 6 in the cell, or 4.0 a nm²", "abbreviations": {"iPr-dad": "1,4-diisopropyl-1,4-diazabutadiene, C8H16N2"}, "face": "CoSi₂(111)", "about": "Part of a network of reactions for the thermal atomic layer deposition of CoSi2 on itself. The slab was cut from the crystal at rev-vdW-DF2's lattice (a = 5.349 Å), and is 10.7 Å thick, with its lowest 50% of atoms held and Si outermost. In rev-vdW-DF2 it had the lowest surface energy of 18 endings of 9 low-index faces that aren't polar, each in its smallest cell, at chemical potentials midway between those of the film's equilibria with its two neighbouring solids. In rev-vdW-DF2's tests of this slab with Cl, CO and an adatom, a finer k-mesh than the energies' moved an energy of adsorption by up to 0.02 eV (1.6%), a wider cell (where the site was the same) by 0.01 eV (1.2%), and more held layers by 0.09 eV (7.5%), where the percentages are of those energies' mean size.", "method": "Plane-wave PAW DFT in our DFT code. rev-vdW-DF2 made the structures and vibrations, from starts that learned potentials proposed, and r²SCAN+rVV10, optB88-vdW and RPBE are single points on those structures. optB88-vdW is close kin to rev-vdW-DF2, so their agreement shows little. RPBE has no dispersion, so it binds large fragments too weakly, to the slab and to each other. A star marks what is adsorbed. Energies are electronic, with no zero-point energy unless they say so. PET-MAD ran with D3 dispersion. The slab is Co48Si96, with its lowest 72 atoms held, in a cell of 1.49 nm² by 32.5 Å, with a dipole correction. Its k-mesh is 2×2 shifted for structures and 3×3 shifted for energies, which are extrapolated from a Gaussian smearing of 0.2 eV. Each energy had a search for lower electronic states. rev-vdW-DF2's also tested for a magnet, and the other methods have spin only where it found one. In a bond or a structure the slab's atoms are marked (s) and the layer's (l), and z is from the slab's highest atom under the layer alone. Atoms count as bonded within 1.22 times the sum of their covalent radii plus 0.1 Å, and hollows of different stacking aren't told apart. Wavenumbers are with the slab held still, so by the reduced mass the stretch of a bond to one of its atoms is too low, by up to about half where that atom is much the lighter. The layer is held still too, so the stretch of a heavy atom's bond to one of its light atoms can be several times too low. The layer's copies are spectators, and whatever the equation names is added to them. Every structure has that same count, which stay whole on the slab but are arranged anew, and its energy is taken against the layer alone, as its own search arranged it, which needn't be the lowest way. What is added can squeeze the spectators into the rest of a small cell, which can cost more than on a wide face at this coverage. Only a metal atom that is added, bare or in a complex, may bond to spectators, and not if one of its ligands is their like. Any other bond to one counts as another species, and so as another step. Whether such a layer would form, or last at a process's temperature, isn't tested here. Each reactant and product is at its lowest found, in a cell of its own with the whole layer. But Co(iPr-dad)2* was sought by landing the free molecule, so a lower form may lie behind a barrier. A path may pass through such a form, and the values still count from the given one.", "the_layer_alone_in_rev-vdW-DF2": {"copies_by_their_bonds": {"I to 1 Co and 1 Si": 6}}, "search": "The learned potential PET-MAD began 18 scans and 40 guesses with the bonds half made, tried tops in 96 further arrangements of the spectators, and refined the lowest. DFT tried 3 of its lowest paths, and a lower one may exist. Moves between sites, of the spectators too, are taken to be faster than the step.", "known_errors": ["Against 15 barriers of small molecules on Ru, Rh, Ir and NiAl, derived from measurements (three are those of functionals that match molecular beams, one of them RPBE), the mean absolute error was 0.41 eV (46% of the mean size) in rev-vdW-DF2, 0.50 (55%) in r²SCAN+rVV10, 0.35 (39%) in optB88-vdW and 0.16 (18%) in RPBE. On average rev-vdW-DF2 put the 7 from the gas 0.56 eV (77%) too low, the 5 splittings on the surface 0.29 eV (31%) too low and the 3 recombinations 0.28 eV (22%) too high. In rev-vdW-DF2, 29 differences between them of over 0.2 eV (0.87 on average) were 58% off, and 86% had the right sign. So rev-vdW-DF2 missed our pass mark (0.2 eV and 25%, with differences under 50% off and 85% right in sign). RPBE met it. Trends between faces are barely tested. No measured case had a halogen, a precursor or a large ligand, or was on Mo or a silicide.", "In all 26 whole reactions that were checked against tabulated enthalpies (of metal halides, carbonyls and RuO₄), all four methods put the way from the gaseous precursor to the film too far uphill, by a mean 1.6 to 1.9 eV a molecule (47% to 57% of the mean size). Their spread doesn't show this error, and how it's shared among the steps is unknown.", "That check is of clean faces. Among spectators only two values were checked, water's binding among O on Ru and CO's barrier to burning among O on Rh (with 0.44 of a layer, against the measured 0.5), and the mean absolute error was 0.18 eV (20% of the mean size) in rev-vdW-DF2, 0.33 (37%) in r²SCAN+rVV10, 0.18 (21%) in optB88-vdW and 0.27 (30%) in RPBE. These are too few for a pass.", "A lower arrangement may exist. A fragment that is no step's reactant has seldom had such a start.", "Of 161 random states and tops on covered faces, a search twice as long from another seed found one lower by over 0.1 eV for 29 (18%), by 1.12 eV at most, and only a higher one for 25. It found one for 1 of the 2 that had none.", "In 14 random cases with no spin in the narrower cells, VASP's r²SCAN+rVV10 gave the saddles' heights over their two ends within 0.008 eV of this program's on average (1.0% of their mean size), and 0.04 eV at worst."], "outcome": "The top is a saddle that was converged on DFT's forces, with a negative curvature along its mode. DFT relaxations from its two sides gave the structures before and after it. Those could stop at 0.05 eV/Å, so either may be a shelf and no true minimum.", "top_above_the_reactants_eV": {"covered": {"rev-vdW-DF2": 1.06, "r²SCAN+rVV10": 0.69, "optB88-vdW": 1.25, "RPBE": 1.73, "range": "1.04 eV, 88% of their mean size (0.56 eV without RPBE)"}, "clean": {"rev-vdW-DF2": 0.79, "r²SCAN+rVV10": 0.85, "optB88-vdW": 0.92, "RPBE": 0.95}}, "top_above_the_free_molecule_eV": {"covered": {"rev-vdW-DF2": -0.25, "r²SCAN+rVV10": -0.24, "optB88-vdW": -0.42, "RPBE": 2.51, "range": "2.93 eV, 343% of their mean size (0.18 eV without RPBE)", "signs": "differ, but only by RPBE's"}, "clean": {"rev-vdW-DF2": -0.71, "r²SCAN+rVV10": -0.59, "optB88-vdW": -0.78, "RPBE": 1.35}}, "rise_of_the_top_from_the_clean_face_eV": {"rev-vdW-DF2": 0.46, "r²SCAN+rVV10": 0.35, "optB88-vdW": 0.36, "RPBE": 1.16, "range": "0.81 eV, 139% of their mean size (0.11 eV without RPBE)", "signs": "agree"}, "rates": {"about": "By transition-state theory, at kT/h over the highest in free energy of the top and the two sides, with no tunnelling, diffusion or count of equivalent paths. Where two fragments meet, a constant is per site, and is to be multiplied by both coverages. The adsorbate's atoms vibrate harmonically on a rigid slab, with imaginary modes and those under 50 cm⁻¹ raised to that, which understates the entropy of what is loosely bound. They leave out the layer's own vibrations and the entropy of its arrangements. The products apart have no energy here, so no rise to them is counted.", "°C": [200, 300, 400], "forward": {"rev-vdW-DF2_zero_point_change_to_the_top_eV": -0.23, "rev-vdW-DF2_prefactor_over_the_top_at_300_°C_per_s": "4.4e+12", "log10_rate_constant_per_s": {"rev-vdW-DF2": [3.8, 5.4, 6.5], "r²SCAN+rVV10": [7.7, 8.6, 9.3], "optB88-vdW": [1.8, 3.7, 5.1], "RPBE": [-3.4, -0.6, 1.5], "range": [11.1, 9.2, 7.8], "range_without_RPBE": [5.9, 4.9, 4.2]}}, "from_the_gas": {"about": "Of an ideal gas that is trapped at every collision, and then either leaves or takes this step, on 15 sites a nm². It assumes a free way to where the path begins, which may be a ready hole in the layer, so the real chance may be orders of magnitude lower.", "collisions_per_site_and_s_at_10_Pa": [4400.0, 4000.0, 3700.0], "log10_chance_per_collision_if_the_way_in_is_free": {"rev-vdW-DF2": [-4.9, -5.4, -5.7], "r²SCAN+rVV10": [-4.9, -5.4, -5.7], "optB88-vdW": [-2.9, -3.8, -4.4], "RPBE": [-34.2, -29.6, -26.3], "range": [31.3, 25.8, 21.9], "range_without_RPBE": [2.0, 1.6, 1.3]}}}, "in_rev-vdW-DF2": {"apart": {"Co(iPr-dad)2*": "it lies clear of the slab; Co to a spectator's I"}, "along_the_path": {"before": {"eV_against_the_top_on_the_structures_mesh": -0.91, "parting_C41–H42_Å": 1.09, "bonded": "it lies clear of the slab"}, "top": {"eV_against_the_top_on_the_structures_mesh": 0.0, "parting_C41–H42_Å": 1.43, "bonded": "C to 1 Si; H to 1 Co"}, "after": {"eV_against_the_top_on_the_structures_mesh": -0.7, "parting_C41–H42_Å": 2.91, "bonded": "C to 1 Si; H to 1 Co and 1 Si"}}, "at_the_top": {"bonds_to_the_slab_Å": {"C41–Si(s)": [1.99], "H42–Co(s)": [1.83]}, "own_bonds_Å": {"C2–C6": 1.53, "C6–C8": 1.53, "Co1–N12": 1.85, "C6–N12": 1.47, "N12–C13": 1.34, "C13–C15": 1.4, "Co1–N17": 1.86, "C15–N17": 1.34, "N17–C18": 1.48, "C18–C20": 1.53, "C18–C24": 1.53, "C28–C32": 1.53, "C32–C34": 1.53, "Co1–N38": 1.89, "C32–N38": 1.48, "N38–C39": 1.3, "C39–C41": 1.46, "Co1–N43": 1.85, "C41–N43": 1.38, "N43–C44": 1.46, "C44–C46": 1.53, "C44–C50": 1.52}, "bader_charge_e": -0.31, "bader_charges_e": {"Co1": 1.0, "C2": 0.02, "C6": 0.35, "C8": 0.02, "N12": -1.06, "C13": 0.46, "C15": 0.44, "N17": -1.03, "C18": 0.34, "C20": 0.02, "C24": 0.02, "C28": 0.02, "C32": 0.33, "C34": 0.01, "N38": -1.11, "C39": 0.56, "C41": -0.15, "N43": -1.0, "C44": 0.34, "C46": 0.01, "C50": 0.02}, "work_function_eV": {"the_layer_alone": 4.58, "with_it": 3.6}, "moment_of_the_cell_μB": 0.28, "wavenumbers_cm-1": "1037i 36 39 43 53 62 72 75 78 83 87 107 112 119 137 149 153 157 165 181 187 217 220 232 232 239 246 257 259 270 280 289 305 321 336 340 358 386 396 407 428 441 458 473 491 502 514 518 575 586 595 623 681 695 722 804 811 821 837 854 862 874 894 901 903 905 910 921 924 928 933 934 964 999 1012 1067 1069 1087 1097 1099 1101 1118 1122 1132 1137 1151 1153 1157 1158 1218 1235 1263 1270 1284 1289 1293 1298 1314 1318 1331 1340 1341 1342 1348 1360 1361 1363 1365 1375 1412 1417 1421 1425 1427 1429 1431 1432 1436 1441 1442 1444 1449 1451 1454 1459 1467 1471 1517 2811 2893 2920 2933 2934 2939 2939 2943 2944 2946 2951 2952 3001 3003 3004 3007 3008 3009 3012 3013 3016 3016 3017 3018 3022 3026 3032 3035 3040 3082 3123", "to_the_nearest_spectators_Å": ["H33–I(l) 2.84", "H52–I(l) 3.04", "H11–I(l) 3.09"], "structure_Å": "Co1 0.00 0.00 4.66; C2 -2.17 -3.16 5.51; H3 -2.88 -3.82 5.00; H4 -2.36 -3.22 6.60; H5 -1.15 -3.52 5.33; C6 -2.35 -1.72 5.02; H7 -2.15 -1.70 3.93; C8 -3.79 -1.24 5.25; H9 -4.09 -1.38 6.30; H10 -4.48 -1.81 4.62; H11 -3.89 -0.17 5.01; N12 -1.36 -0.81 5.62; C13 -1.46 -0.43 6.90; H14 -2.24 -0.81 7.56; C15 -0.49 0.50 7.27; H16 -0.36 0.85 8.30; N17 0.28 0.92 6.26; C18 1.44 1.80 6.52; H19 1.27 2.71 5.92; C20 1.60 2.25 7.97; H21 0.71 2.77 8.34; H22 2.45 2.94 8.03; H23 1.81 1.40 8.64; C24 2.73 1.15 6.01; H25 3.56 1.88 6.06; H26 2.99 0.28 6.64; H27 2.62 0.81 4.97; C28 1.61 -2.53 5.78; H29 2.43 -1.83 6.02; H30 0.70 -2.18 6.28; H31 1.88 -3.52 6.18; C32 1.43 -2.64 4.27; H33 0.66 -3.41 4.06; C34 2.74 -3.05 3.60; H35 2.63 -3.27 2.53; H36 3.49 -2.26 3.72; H37 3.12 -3.97 4.08; N38 0.91 -1.36 3.72; C39 1.01 -1.07 2.46; H40 1.43 -1.76 1.72; C41 0.62 0.29 2.07; H42 1.71 0.59 1.21; N43 0.37 1.05 3.19; C44 0.18 2.50 3.03; H45 -0.20 2.66 2.00; C46 1.53 3.22 3.15; H47 1.44 4.26 2.81; H48 2.29 2.73 2.52; H49 1.90 3.21 4.19; C50 -0.88 3.05 3.98; H51 -0.59 2.93 5.04; H52 -1.03 4.12 3.78; H53 -1.84 2.54 3.84; Si(s) -0.05 0.44 0.20; Co(s) 2.26 0.42 -0.53; I(l) -1.00 -4.55 2.05; I(l) -0.51 6.57 2.06; I(l) -3.74 0.76 2.07"}}, "notes": ["In RPBE the reactant lies above the free molecule at this structure, so barriers and rates from that state mean little there."], "run_times": ["a search for a fragment's layers with the learned potential PET-MAD (158 atoms): 3,680 s on 16 vCPUs (AMD EPYC).", "anneals by molecular dynamics, and relaxations with a learned potential, and not DFT (150 atoms): 153 s on one shared H100.", "relaxations with a learned potential, and not DFT (150 atoms): 2 s on one shared H100.", "rev-vdW-DF2 relaxation of a slab in our DFT code, 4 runs (150 atoms): 108 to 171 s each on 16 vCPUs (AMD EPYC).", "rev-vdW-DF2 single point on a slab in our DFT code, with a search for lower electronic states, 3 runs (150 atoms): 118 to 2,638 s each on 16 vCPUs (AMD EPYC, Intel Xeon).", "a search for a fragment's poses with the learned potential PET-MAD (197 atoms): 2,518 s on 16 vCPUs (AMD EPYC).", "a search for a step's saddles with the learned potential PET-MAD, 2 runs (197 to 203 atoms): 3,200 to 3,204 s each on 16 vCPUs (AMD EPYC).", "a search for a fragment's poses among spectators with the learned potential PET-MAD (203 atoms): 1,219 s on 16 vCPUs (AMD EPYC).", "rev-vdW-DF2 search for a saddle and its ends in our DFT code, with the learned potential PET-MAD choosing the steps (203 atoms): 7,794 s on 16 vCPUs (AMD EPYC).", "r²SCAN+rVV10 single point on a slab in our DFT code, with a search for lower electronic states (150 atoms): 717 s on 16 vCPUs (Intel Xeon).", "optB88-vdW single point on a slab in our DFT code, with a search for lower electronic states (150 atoms): 332 s on 16 vCPUs (Intel Xeon).", "RPBE single point on a slab in our DFT code, with a search for lower electronic states (150 atoms): 85 s on 16 vCPUs (AMD EPYC).", "rev-vdW-DF2 single point on a slab in our DFT code, with a search for lower electronic states (203 atoms): 634 s on 32 vCPUs (AMD EPYC).", "r²SCAN+rVV10 single point on a slab in our DFT code, with a search for lower electronic states (203 atoms): 2,133 s on 32 vCPUs (Intel Xeon).", "optB88-vdW single point on a slab in our DFT code, with a search for lower electronic states (203 atoms): 627 s on 32 vCPUs (AMD EPYC).", "RPBE single point on a slab in our DFT code, with a search for lower electronic states (203 atoms): 910 s on 32 vCPUs (Intel Xeon).", "rev-vdW-DF2 force constants of an adsorbate by finite differences in our DFT code, 9 runs (203 atoms): 2,870 to 5,701 s each on 16 vCPUs (AMD EPYC, Intel Xeon)."]}